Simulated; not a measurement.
{"formula": "RbFeMo2O8", "space_group": "P-3m1", "property": "band gap and magnetic moments under pressure", "method": {"name": "r²SCAN+U (U = 2.5 eV on Fe and 2.7 eV on Mo), from cells of slightly less and more volume with the shape and atoms relaxed, at 0 K", "program": "dft", "known_error": "In our tests of r²SCAN on nine mostly stiff crystals without moments, the gap's dE/d ln V was on average 1.0 eV from the measured one and its dE/dP 7 meV per GPa, though a soft crystal's error per GPa can be many times that, and those tests say nothing of a magnet's slopes."}, "notes": ["The remaining notes are on the crystal's structure and ground state.", "In our tests on oxides, the gap in r²SCAN with a U missed measured ones by 0.5 eV on average, and was about as often too wide as too narrow.", "r²SCAN+U can choose the wrong magnetic order, or give one to a crystal that really has none."], "caution": "Some of these results are doubtful; see the notes after them.", "values": {"gap_slope_with_pressure_meV_per_GPa": 20.5, "gap_slope_with_log_volume_eV": -0.58, "least_direct_gap_slope_with_log_volume_eV": -0.47, "log_moment_slope_with_log_volume": 0.01, "hydrostatic_bulk_modulus_GPa": 28.1}, "structure": {"cell": {"a": 5.708, "c": 7.472}, "sites": [["Rb", "1a", 0, 0, 0], ["Fe", "1b", 0, 0, 0.5], ["Mo", "2d", "1/3", "2/3", 0.2673], ["O", "2d", "1/3", "2/3", 0.0368], ["O", "6i", 0.1623, 0.8377, 0.3413]], "relaxed_in": "r²SCAN+U (U = 2.5 eV on Fe and 2.7 eV on Mo)", "starting_structure": "a calculated one from the Materials Project"}, "ground_state": {"method": "r²SCAN+U", "program": "dft", "energy_above_hull_meV_per_atom": 0, "band_gap_eV": 2.92, "magnetic_order": "antiferromagnetic", "kind_of_order_is_decided_in_this_method": false}, "notes_on_the_results": {"notes": ["With 2% less and more volume (steps of 0.02 in ln V), and the shape and atoms relaxed, in the same magnetic order, the pressure changes by +0.62 and −0.51 GPa, which is a bulk modulus of 28.1 GPa. Each 1% of volume changes a by 0.11% and c by 0.79%.", "The r²SCAN+U gap changes by +11 meV when squeezed and by −12 meV when stretched, so dE/d ln V is −0.58 eV and dE/dP is 20.5 meV per GPa.", "The least direct gap changes by +9 meV when squeezed and by −10 meV when stretched, so its dE/d ln V is −0.47 eV and its dE/dP is 16.9 meV per GPa.", "The integral of the spin density's size, which is 0.41 μB per atom, changes by −0.03% when squeezed and by +0.03% when stretched, so d ln m/d ln V is 0.01.", "Its elastic constants didn't settle whether the structure is mechanically stable, and these results are for it with its symmetry kept.", "A slope of under 1 eV in the volume is within the method's error, so even its sign is unsure.", "The remaining notes are on the crystal's structure and ground state.", "The magnetic order is undecided, since the lowest states are too close to rank with confidence.", "The gap depends on the order: in r²SCAN+U and on the same k-points, another state, with a net moment of 5.0 μB per formula unit, has a gap that is 0.22 eV narrower."]}, "run_times": {"this_property": ["r²SCAN+U relaxation in a fixed cell, 7 runs (24 atoms, 108 k-points, spin-polarised): from 44 s (3 steps) to 78 s (5 steps) on 16 vCPUs (AMD EPYC), summing to 7.4 min.", "r²SCAN+U single point with band energies, 3 runs (24 atoms, 108 k-points, bands at 50 k-points, spin-polarised): 21 to 32 s each on 16 vCPUs (AMD EPYC), summing to 80 s.", "Together these used 2.3 vCPU-hours."]}}